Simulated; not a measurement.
{"subject": "a clean grain boundary", "material": "Hf (hcp)", "boundary": "(30-34)[1-210] symmetric tilt boundary", "method": "Plane-wave PAW DFT in our DFT code, at 0 K, without vibrations or spin–orbit coupling. The cell is a periodic bicrystal of 84 atoms, with two equivalent boundaries about 16 Å apart. r²SCAN relaxed its atoms (to 0.01 eV/Å, from a shaken start in place of the program's test for saddles) and its third vector, with the other two held at r²SCAN's bulk lattice. The boundary's energy is the bicrystal's excess over the perfect crystal, on the same k-points in the plane. The work of separation is the energy to part one boundary into two faces in the same repeat, so it has no plastic work and no larger reconstruction. The faces are as the cut leaves them, and may keep part of the boundary. r²SCAN relaxed the faces on a coarser mesh, and their energy is on the bicrystal's. The values in PBEsol and RPBE are single points on r²SCAN's structures, scaled evenly to each method's own bulk volume. The bicrystal's mesh has 56 k-points, a Gaussian smearing of 0.15 eV is extrapolated to none, and the smooth cutoff's middle is 450 eV in r²SCAN, 450 eV in PBEsol and 450 eV in RPBE. The search for lower electronic states was on for these energies.", "search": "Potentials only proposed the structures. 4,719 trials, many with annealing, varied the grains' slide and the boundary's number of atoms, in repeats of up to 2 coincidence cells. Most ran on the learned potential NEP89, and the learned potential PET-MAD ranked the best. The first two searches, which were independent, ended on the same energy. r²SCAN relaxed 3 candidates, and this is the lowest that ended soundly, or the simplest within 0.003 J/m² plus 0.7% of it. The cut is the weakest that the potential found among 60 flat and wavy ones, with the two weakest compared in r²SCAN.", "lab_check": "This sort missed its lab check, of clean boundaries in metals. The median of three of our higher-energy boundaries stood for a polycrystal. The energies were measured hot, and ours are at 0 K. Works of separation are unchecked.", "our_tests": "These are of samples from all our crystals. Of 62 boundaries searched again, about three times as long and from other seeds, 4 fell by 3 to 5% in energy and no other by over 1%. In 30, grains 1.7 times as thick changed the energy by 1.3% on average (at most 6.5%), and the excess volume by 0.03 Å (10% of its mean). Relaxing 13 again, with no symmetry and the program's own tolerances and test for saddles, left 12 within 0.5%, while one grain of the other transformed. On six, VASP's r²SCAN was within 3% of our DFT code's in the work of separation, and in the energy within 4%, or 0.003 J/m² for a twin of 0.02.", "geometry": {"relation": "The upper grain is the lower one turned by 180° about the boundary's normal.", "disorientation_deg": 72, "lower_grain's_directions": {"x": "[1-210]", "y": "[20-2-3]"}, "r²SCAN_lattice_constants_A": [3.198, 3.198, 5.047], "in_series": ["symmetric tilt about [1-210], at 108° (the tilt angle, which is 0° on (0001))", "twins by 180° about the boundary's normal"]}, "boundary_energy_J_m2": {"r²SCAN": 0.798, "PBEsol": 0.734, "RPBE": 0.728}, "work_of_separation_J_m2": {"r²SCAN": 3.31, "PBEsol": 3.39, "RPBE": 2.81}, "agreement": "The methods agree on the sign of the boundary's energy, and span 9% of r²SCAN's value. The methods agree on the sign of the work of separation, and span 18% of r²SCAN's value.", "r²SCAN_plain_faces": {"about": "r²SCAN relaxed the perfect crystal's slab, 14 Å thick or more and in its smallest repeat, at the flat cut on this plane that the potential found weakest. Where the grains' planes differ, it's the mean of their two slabs. The work to those faces is the work of that cleaving less the boundary's energy.", "work_of_cleaving_the_perfect_crystal_J_m2": 4.01, "work_of_separation_to_those_faces_J_m2": 3.22}, "r²SCAN_form": {"about": "A bond joins atoms within 3.84 Å. An atom is disturbed if its nearest shells, of twelve or more atoms, lie, as a root mean square, over a tenth of the shortest bond from their places in either grain. A hole's radius is the distance from its middle to the nearest nucleus. Counts are for one boundary.", "excess_volume_A3_per_A2": 0.09, "repeat_in_coincidence_cells": 1, "repeat's_area_A2": 60.0, "the_boundary's_plane_is": "a glide plane", "disturbed_atoms_per_nm2": 20.0, "net_bonds_missing_per_nm2": 0.0, "bonds_cut_in_separation_per_nm2": 41.7, "shortest_distances_A": {"bicrystal": {"Hf–Hf": 2.84}, "bulk": {"Hf–Hf": 3.13}}, "roomiest_hole's_radius_A": {"bicrystal": 2.24, "bulk": 2.24}}, "r²SCAN_sites": {"about": "The 12 most disturbed of the boundary's unlike sites, and then the bulk's.", "columns": ["element", "height_over_the_boundary_A", "in_each_repeat", "bonds", "shortest_bond_A", "mean_bond_A", "voronoi_volume_A3"], "rows": [["Hf", 1.88, 2, 11, 2.89, 3.06, 20.9], ["Hf", 1.92, 2, 13, 3.09, 3.28, 24.0], ["Hf", 0.22, 2, 11, 2.84, 3.08, 21.2], ["Hf", 1.84, 2, 12, 3.01, 3.15, 21.4], ["Hf", 0.55, 2, 12, 3.0, 3.26, 24.2], ["Hf", 1.95, 2, 13, 3.09, 3.3, 24.2], ["Hf", 0.8, 2, 12, 2.9, 3.19, 22.6], ["Hf", 4.52, 2, 12, 2.89, 3.18, 22.5], ["Hf", 2.98, 2, 12, 2.84, 3.19, 22.8], ["Hf", 3.03, 2, 12, 3.02, 3.18, 22.6], ["Hf", 3.94, 2, 12, 3.05, 3.15, 21.8], ["Hf", 4.01, 2, 12, 2.98, 3.12, 21.4], ["Hf", "bulk", null, 12, 3.13, 3.16, 22.4]]}, "r²SCAN_other_forms": [{"repeat_in_coincidence_cells": 1, "boundary_energy_J_m2": 0.818, "excess_volume_A3_per_A2": 0.08}, {"repeat_in_coincidence_cells": 1, "boundary_energy_J_m2": 0.848, "excess_volume_A3_per_A2": 0.14}], "r²SCAN_structure": {"about": "The relaxed bicrystal, in Cartesian Å. One boundary lies at z = 15.74, and the other at about 0.", "cell": [[3.198, 0.0, 0.0], [0.0, 18.761, 0.0], [0.0, 0.0, 31.475]], "atoms": ["Hf 0.00 6.46 0.22", "Hf 1.60 0.87 0.55", "Hf 1.60 3.86 0.80", "Hf 0.00 17.35 1.84", "Hf 0.00 14.32 1.88", "Hf 1.60 11.64 1.92", "Hf 1.60 8.55 1.95", "Hf 0.00 5.80 2.98", "Hf 0.00 2.58 3.03", "Hf 1.60 0.15 3.94", "Hf 1.60 15.84 4.01", "Hf 0.00 10.06 4.29", "Hf 0.00 13.15 4.52", "Hf 1.60 7.47 5.11", "Hf 1.60 4.33 5.21", "Hf 0.00 1.81 6.11", "Hf 0.00 17.45 6.18", "Hf 1.60 11.65 6.65", "Hf 1.60 14.81 6.81", "Hf 0.00 9.06 7.33", "Hf 0.00 5.95 7.42", "Hf 1.60 3.43 8.32", "Hf 1.60 0.32 8.40", "Hf 0.00 13.34 8.93", "Hf 0.00 16.49 9.08", "Hf 1.60 10.69 9.56", "Hf 1.60 7.57 9.63", "Hf 0.00 5.05 10.53", "Hf 0.00 1.91 10.63", "Hf 1.60 14.99 11.22", "Hf 1.60 18.08 11.45", "Hf 0.00 12.30 11.72", "Hf 0.00 9.23 11.79", "Hf 1.60 6.80 12.71", "Hf 1.60 3.58 12.76", "Hf 0.00 0.83 13.79", "Hf 0.00 16.50 13.82", "Hf 1.60 13.82 13.85", "Hf 1.60 10.79 13.90", "Hf 0.00 5.52 14.94", "Hf 0.00 8.51 15.19", "Hf 1.60 2.92 15.52", "Hf 0.00 12.30 15.95", "Hf 1.60 17.89 16.29", "Hf 1.60 14.90 16.54", "Hf 0.00 1.41 17.58", "Hf 0.00 4.44 17.62", "Hf 1.60 7.12 17.66", "Hf 1.60 10.21 17.69", "Hf 0.00 12.96 18.72", "Hf 0.00 16.18 18.76", "Hf 1.60 18.61 19.68", "Hf 1.60 2.92 19.75", "Hf 0.00 8.70 20.03", "Hf 0.00 5.61 20.26", "Hf 1.60 11.29 20.85", "Hf 1.60 14.43 20.95", "Hf 0.00 16.95 21.85", "Hf 0.00 1.31 21.92", "Hf 1.60 7.11 22.39", "Hf 1.60 3.96 22.55", "Hf 0.00 9.71 23.07", "Hf 0.00 12.81 23.16", "Hf 1.60 15.33 24.06", "Hf 1.60 18.44 24.14", "Hf 0.00 5.42 24.67", "Hf 0.00 2.27 24.82", "Hf 1.60 8.07 25.30", "Hf 1.60 11.19 25.36", "Hf 0.00 13.71 26.26", "Hf 0.00 16.85 26.36", "Hf 1.60 3.77 26.95", "Hf 1.60 0.68 27.19", "Hf 0.00 6.46 27.46", "Hf 0.00 9.54 27.53", "Hf 1.60 11.96 28.45", "Hf 1.60 15.18 28.50", "Hf 0.00 17.93 29.53", "Hf 0.00 2.26 29.56", "Hf 1.60 4.94 29.59", "Hf 1.60 7.97 29.64", "Hf 0.00 13.24 30.67", "Hf 0.00 10.25 30.93", "Hf 1.60 15.84 31.26"]}, "notes_on_the_results": {"doubts": ["In r²SCAN, PBEsol and RPBE the cleaved cell is spin-polarised."]}, "run_times": ["search for the boundary's low forms, on the learned potential NEP89 (in LAMMPS) and the learned potential PET-MAD, 2 runs: 865 to 902 s each on 16 vCPUs (AMD EPYC, Intel Xeon).", "r²SCAN relaxation of the bulk, in our DFT code (2 atoms): 24 s on 16 vCPUs (AMD EPYC).", "r²SCAN relaxation of one form of the boundary, with single points of it and of the perfect crystal, in our DFT code, 3 runs (82 to 88 atoms): 691 to 4,785 s each on 16 vCPUs (Intel Xeon).", "r²SCAN single points of the bicrystal and the perfect crystal, in our DFT code (84 atoms): 1,715 s on 16 vCPUs (AMD EPYC).", "search for the weakest cut, on the learned potential PET-MAD (84 atoms): 42 s on 16 vCPUs (AMD EPYC).", "r²SCAN relaxation and single point of the cleaved cell, in our DFT code (84 atoms): 17,247 s on 16 vCPUs (Intel Xeon).", "r²SCAN relaxation and single point of the cleaved cell, in our DFT code, 2 runs (38 to 84 atoms): 239 to 562 s each on one H100.", "PBEsol relaxation of the bulk, in our DFT code (2 atoms): 19 s on 16 vCPUs (AMD EPYC).", "PBEsol single points of the bicrystal and the perfect crystal, in our DFT code (84 atoms): 68 s on one H100.", "PBEsol single point of the cleaved cell, in our DFT code (84 atoms): 82 s on one H100.", "RPBE relaxation of the bulk, in our DFT code (2 atoms): 31 s on 16 vCPUs (Intel Xeon).", "RPBE single points of the bicrystal and the perfect crystal, in our DFT code (84 atoms): 34 s on one H100.", "RPBE single point of the cleaved cell, in our DFT code (84 atoms): 113 s on one H100.", "r²SCAN single points of the bicrystal and the perfect crystal, in our DFT code, 2 runs (82 to 88 atoms): 98 to 138 s each on one H100.", "search for the perfect crystal's weakest flat cut, on the learned potential PET-MAD (38 atoms): 25 s on 8 vCPUs (AMD EPYC)."]}